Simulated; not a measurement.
{"formula": "BaCdIn2Cl6", "space_group": "R-3", "property": "spin–orbit splittings at the band edges", "method": {"name": "r²SCAN with spin–orbit coupling", "program": "dft", "known_error": "In our tests on 11 semiconductors with no atom heavier than tellurium, r²SCAN's split-off energies were typically 5% under the measured ones (in Carrier and Wei, arXiv:cond-mat/0403409), while its gaps are usually too narrow, and its spin splittings have had only one test against measurement (Sakano et al., arXiv:1205.3005)."}, "notes": ["The bands, and so the gap, were made self-consistent with spin–orbit coupling, with no atom moved.", "The crystal has an inversion, which with time reversal keeps every level twofold, so no band's spins are split.", "Coordinates of k are in the reciprocal axes of the conventional cell.", "The remaining notes are on the crystal's structure and ground state.", "The gap of a halide in r²SCAN+rVV10 is typically 25 to 35% too narrow, by our tests."], "caution": "The crystal's structure or ground state is in some doubt; see the notes after the results.", "structure": {"cell": {"a": 8.01, "c": 16.743}, "sites": [["Ba", "3a", 0, 0, 0], ["Cd", "3b", 0, 0, 0.5], ["In", "6c", 0, 0, 0.274], ["Cl", "18f", 0.0429, 0.2808, 0.5931]], "relaxed_in": "r²SCAN+rVV10", "starting_structure": "a calculated one from the Alexandria database"}, "values": {"r²SCAN_gap_without_the_coupling_eV": 3.42, "r²SCAN_gap_with_the_coupling_eV": 3.4, "valence_top_at": "zone-boundary point k = (0, 0, 1.5)", "conduction_bottom_at": "zone-boundary point k = (0, 0.5, 1)", "valence_spin_splitting_meV": 0, "valence_spin_splitting_coefficient_α_eV_Å": 0, "conduction_spin_splitting_meV": 0, "conduction_spin_splitting_coefficient_α_eV_Å": 0}, "ground_state": {"method": "r²SCAN+rVV10", "program": "dft", "energy_above_hull_meV_per_atom": 83, "magnetic_order": "none"}, "notes_on_the_results": {"notes": ["Without the coupling, neither edge is a threefold level that lies clear of the other bands, so no split-off energy is given.", "The remaining notes are on the crystal's structure and ground state.", "The crystal's relaxation moved far from the starting structure.", "The crystal's relaxation began in space group R3 with 10 atoms in the primitive cell, and ended within 0.03 Å of the higher symmetry of space group R-3."]}, "run_times": {"this_property": ["r²SCAN single point, 2 runs (10 atoms): 16 s (50 k-points) and 17 s (5×5×5 k-mesh) on 4 vCPUs (Intel Xeon).", "r²SCAN single point with band energies, 3 runs (10 atoms, 50 k-points): from 13 s (bands at 7 k-points) to 33 s (bands at 48 k-points) on 4 vCPUs (Intel Xeon), summing to 70 s.", "r²SCAN+SOC single point with band energies (10 atoms, 50 k-points, with a search for the band edges over many further k-points): 10 s on 16 vCPUs (AMD EPYC).", "Together these used 9.5 vCPU-minutes."]}}